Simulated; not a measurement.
{"film": "amorphous In–Ga–Zn oxide (In:Ga:Zn = 1:4:1)", "defect": "an oxygen vacancy", "method": "Plane-wave PAW DFT in VASP 6.6.1, with the potentials In_d, Ga_d_GW, Zn, O and H, at 450 eV, in a periodic amorphous cell of about 72 metal atoms, made self-consistent at the one k-point (¼, ¼, ¼). Each run begins with a rough one in PBEsol, which in a charged cell gives a BRMIX warning, as it starts from neutral atoms. Every run is a single point at a structure that r²SCAN relaxed in our DFT code, in a cell that a learned potential had quenched. A defect's structure is a minimum from a search about one site. It needn't be the lowest there, nor its charge the stable one. The cell has one defect for about 100 O, and a uniform background cancels any charge. Its O are matched to the perfect film's by the least movement, which also names any vacant site, and a distance from the defect is from the nearest of that site and its H. The O K edge is the absorption of X-rays by one O's 1s electron, in the dipole approximation, as the mean of three polarisations. The cell is made self-consistent, without spin, with a whole 1s electron or half of one taken from that O and from the cell, in the meta-GGA r²SCAN or LAK. With that density held, the empty levels are found at four special k-points. A line's energy is its level, plus the cost in total energy of the whole hole in the same functional, plus one constant for each method, which puts crystalline ZnO's highest peak at 537.6 eV, the median of seven published spectra, which span 1.1 eV. Lines are Gaussians, 1 eV wide at half height, and there are no vibrations or excitations of a second electron. Everything is for 528 to 548 eV. The edge is where the cross-section first reaches 0.25 Mb, the mean energy is weighted by it, and a peak is a maximum that stands out by 3% of the highest. An initial-state shift is the depth of r²SCAN's 1s level with no hole, less the mean in the perfect cell. For that, the levels of the half of the atoms that lie furthest from the defect are aligned with the perfect cell's. The O is the hydroxyl's, or at a vacancy the one within 4 Å whose level the vacancy changes most, up or down. It's compared with the O at the same site of the perfect film. A film's spectrum would be the mean over all its O. The initial-state shifts aren't corrected for the charged defect's periodic images or background. In, Ga and Zn count as bonded to O within 2.65, 2.35 and 2.5 Å, and to H within 2.45, 2.2 and 2.25, and H to O within 1.3.", "film's_making": "The film is modelled by 8 cubic, periodic and stoichiometric cells of 174 atoms, with no surface and no hydrogen of their own. A learned potential cooled each from a melt, at 10 K/ps from 1,900 to 700 K, at no pressure. r²SCAN relaxed the cells to zero pressure, though a cube keeps a shear stress of about 1 GPa, and aged them: it put a vacancy (neutral, and +2) or a proton at each O, or a hydride beside each metal atom, relaxed, undid that and relaxed again, and kept any form that was over 0.04 eV lower with no O–O or metal–metal bond. A wider search can still find lower ones. A sputtered or ALD film isn't made so, and its structure may differ.", "known_errors": "At three sites in r²SCAN with a whole hole, a 3×3×3 mesh in place of the four k-points changed the cross-section by 1% on average, and moved the edge and peaks by at most 0.1 eV, though a faint peak can come or go. No larger cell was tried, and no second code has repeated a spectrum.", "lab_check": "Six measured peaks of crystalline β-Ga₂O₃, In₂O₃ and Mg(OH)₂ were compared with our nearest ones. On the scale that we had fixed beforehand, from the highest peaks of ZnO and MgO, r²SCAN's with a whole hole were 1.0 eV off on average, or 30% of the peaks' spacing, which misses our bar of 15%. That matched different peaks of MgO, so after seeing the spectra we set the scale here on ZnO alone. On it the miss is 0.5 eV (15%) with a whole hole in either functional, which is no fresh test. Half a hole does as well on the oxides, but gives no separate first peak in the hydroxide. The heights weren't checked, and we found no measured spectrum of a film like these or of a defect.", "series": "O K edges: oxygen vacancies in amorphous In–Ga–Zn oxide (In:Ga:Zn = 1:4:1)", "cell": {"name": "cell 7, site 89", "atoms_with_no_defect": "In12 Ga48 Zn12 O102", "side_Å": 12.89, "film's_density_g/cm³": 5.53}, "charge": "+2", "metals_about_the_vacant_site_in_the_perfect_film": "Ga2Zn2", "atoms_within_4_Å_of_the_defect_or_described_below,_by_their_numbers_in_this_cell,_xyz_in_Å": "the vacant site: 0.00 0.00 0.00; O 148: -1.64 -0.21 -0.59; Ga 55: -0.92 -1.71 0.20; Zn 67: 1.63 0.65 1.66; O 108: 0.38 -0.51 2.55; O 93: -0.16 -2.30 -1.48; Ga 49: 0.47 -0.95 -2.64; O 169: 1.65 2.27 0.59; Zn 66: -2.53 1.34 0.17; O 103: 2.67 -0.75 0.74; O 155: 0.52 -2.75 0.96; O 129: 2.01 0.02 -2.39; O 79: -1.42 2.83 0.63; Zn 62: -2.24 -0.19 -2.42; O 101: -0.63 0.37 -3.35; O 118: -2.32 -2.12 1.39; Ga 22: 0.29 3.42 0.99; Ga 19: 1.07 -2.18 2.63; In 8: 3.53 -0.77 -1.17; O 142: -3.45 0.47 1.59; Ga 59: 2.00 -3.29 -0.05", "O": "atom 108", "is": "the most changed O within 4 Å", "neighbours_(and_how_many_O_each_metal_has)": "Ga at 1.81 Å (4 O), Zn at 1.92 Å (4 O), Zn at 1.97 Å (4 O)", "from_the_defect_Å": 2.63, "in_the_perfect_film": "Ga at 1.79 Å (4 O), Zn at 1.93 Å (4 O), Zn at 1.95 Å (5 O)", "moved_from_there_Å": 0.19, "initial-state_shift_in_r²SCAN_eV": -0.1, "of_which_the_change_from_the_perfect_film_eV": 0.55, "absorption_in_the_perfect_film": {"cross-section_in_Mb_at_every_0.5_eV_from_528_eV": {"r²SCAN, whole hole": "0.00 0.00 0.00 0.00 0.00 0.00 0.02 0.07 0.19 0.38 0.60 0.73 0.73 0.74 0.77 0.84 0.91 0.93 0.93 0.82 0.74 0.85 0.89 0.74 0.60 0.53 0.46 0.43 0.49 0.47 0.35 0.29 0.32 0.39 0.41 0.43 0.41 0.39 0.40 0.40 0.37", "r²SCAN, half a hole": "0.00 0.00 0.00 0.00 0.00 0.02 0.04 0.10 0.18 0.31 0.46 0.63 0.74 0.74 0.74 0.79 0.88 0.99 1.03 0.90 0.88 1.00 1.08 1.02 0.90 0.73 0.59 0.62 0.66 0.55 0.40 0.37 0.43 0.49 0.52 0.51 0.48 0.48 0.49 0.46 0.42", "LAK, whole hole": "0.00 0.00 0.00 0.00 0.00 0.01 0.02 0.08 0.21 0.42 0.61 0.71 0.71 0.73 0.74 0.81 0.88 0.90 0.92 0.78 0.69 0.81 0.86 0.71 0.58 0.52 0.46 0.42 0.47 0.45 0.34 0.28 0.31 0.38 0.42 0.43 0.40 0.37 0.38 0.39 0.36"}, "peaks_in_eV_(and_Mb)": {"r²SCAN, whole hole": "536.8 (0.94), 538.8 (0.90), 542.2 (0.50), 545.5 (0.43)", "r²SCAN, half a hole": "536.8 (1.04), 539.0 (1.08), 541.9 (0.66), 545.1 (0.52)", "LAK, whole hole": "536.9 (0.92), 538.8 (0.87), 542.2 (0.48), 545.4 (0.43)"}, "edge_eV": {"r²SCAN, whole hole": 532.18, "r²SCAN, half a hole": 532.29, "LAK, whole hole": 532.1}, "mean_energy_eV": {"r²SCAN, whole hole": 538.91, "r²SCAN, half a hole": 539.33, "LAK, whole hole": 538.87}}, "absorption_with_the_defect": {"cross-section_in_Mb_at_every_0.5_eV_from_528_eV": {"r²SCAN, whole hole": "0.00 0.00 0.00 0.00 0.00 0.00 0.02 0.07 0.19 0.45 0.79 1.01 0.91 0.80 0.80 0.79 0.83 0.78 0.76 0.82 0.77 0.77 0.77 0.58 0.44 0.40 0.40 0.38 0.40 0.43 0.39 0.33 0.32 0.36 0.44 0.50 0.50 0.47 0.46 0.45 0.43", "r²SCAN, half a hole": "0.00 0.00 0.00 0.00 0.00 0.01 0.04 0.10 0.20 0.36 0.62 0.85 0.94 0.90 0.83 0.89 0.90 0.85 0.92 0.95 0.92 0.97 0.94 0.77 0.65 0.57 0.48 0.47 0.53 0.55 0.47 0.39 0.38 0.43 0.53 0.59 0.56 0.54 0.53 0.50 0.45", "LAK, whole hole": "0.00 0.00 0.00 0.00 0.00 0.01 0.03 0.08 0.23 0.54 0.89 0.99 0.81 0.74 0.75 0.76 0.80 0.73 0.74 0.81 0.73 0.72 0.73 0.56 0.43 0.40 0.38 0.37 0.39 0.42 0.38 0.32 0.31 0.35 0.43 0.50 0.51 0.47 0.45 0.44 0.41"}, "peaks_in_eV_(and_Mb)": {"r²SCAN, whole hole": "533.5 (1.02), 536.0 (0.83), 537.5 (0.82), 538.8 (0.79), 542.5 (0.43), 545.7 (0.51)", "r²SCAN, half a hole": "534.0 (0.94), 535.8 (0.91), 537.4 (0.96), 538.6 (0.98), 542.3 (0.56), 545.5 (0.59)", "LAK, whole hole": "533.4 (1.00), 535.9 (0.80), 537.4 (0.81), 538.8 (0.74), 542.5 (0.42), 545.8 (0.51)"}, "edge_eV": {"r²SCAN, whole hole": 532.15, "r²SCAN, half a hole": 532.17, "LAK, whole hole": 532.05}, "mean_energy_eV": {"r²SCAN, whole hole": 538.86, "r²SCAN, half a hole": 539.15, "LAK, whole hole": 538.81}}, "change_from_the_perfect_film_eV": {"edge": {"r²SCAN, whole hole": -0.03, "r²SCAN, half a hole": -0.12, "LAK, whole hole": -0.05}, "mean energy": {"r²SCAN, whole hole": -0.05, "r²SCAN, half a hole": -0.18, "LAK, whole hole": -0.06}}, "run_times": ["r²SCAN ground state, with core levels and field gradients, in VASP, 2 runs (173 to 174 atoms): 653 to 881 s each on 16 vCPUs (AMD EPYC, Intel Xeon).", "r²SCAN single point with a core hole, and its absorption at that density, in VASP, 2 runs (173 to 174 atoms): 1,797 to 2,349 s each on 16 vCPUs (Intel Xeon).", "r²SCAN single point with half a core hole, and its absorption at that density, in VASP, 2 runs (173 to 174 atoms): 2,224 to 2,783 s each on 16 vCPUs (Intel Xeon).", "LAK single point with a core hole, and its absorption at that density, in VASP, 2 runs (173 to 174 atoms): 1,819 to 2,652 s each on 16 vCPUs (AMD EPYC, Intel Xeon).", "LAK ground state, with core levels and field gradients, in VASP, 2 runs (173 to 174 atoms): 673 to 678 s each on 16 vCPUs (AMD EPYC, Intel Xeon)."]}